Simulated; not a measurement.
{"formula": "Na2LiVO4", "space_group": "Pmn2_1", "property": "effective masses", "method": {"name": "r²SCAN without spin–orbit coupling or phonons, as the bare bands' conductivity masses, averaged over each edge's carriers at 300 K", "program": "The DFT code and BoltzTraP2 26.3.1"}, "notes": ["A carrier's mass is the harmonic mean over directions.", "The distance to the next band is the least at one k-point, among the states within 0.1 eV of the edge.", "Values are capped at 50 mₑ. A heavier mass is only rough, and the interpolation's noise can make it far too light.", "Coordinates of k are in the reciprocal axes of the conventional cell.", "The remaining notes are on the crystal's structure and ground state.", "In a chromate or an alkali metal's vanadate, the gap in r²SCAN can be too wide, as four were by 15 to 23% in our tests."], "caution": "Some of these results are doubtful; see the notes after them.", "values": {"electron_mass_mₑ": 20, "electron_masses_by_direction_mₑ": {"along c": 12, "along a": 20, "along b": "over 50"}, "electron_density_of_states_mass_mₑ": 21, "effective_density_of_conduction_states_at_300_K_per_cm3": 2.4e+21, "conduction_bottom_at": "zone-boundary point k = (0.5, 0, 0.5)", "distance_to_the_next_conduction_band_eV": 0.0, "hole_mass_mₑ": 7.2, "hole_masses_by_direction_mₑ": {"along a": 5.3, "along c": 8.3, "along b": 9.2}, "hole_density_of_states_mass_mₑ": 9.3, "effective_density_of_valence_states_at_300_K_per_cm3": 7.1e+20, "valence_top_at": "near k = (0, 0, 0.34)", "distance_to_the_next_valence_band_eV": 0.0}, "structure": {"cell": {"a": 6.536, "b": 6.069, "c": 5.307}, "sites": [["Na", "4b", 0.2459, 0.1758, 0], ["Li", "2a", 0, 0.3501, 0.489], ["V", "2a", 0, 0.6611, 0.9856], ["O", "2a", 0, 0.4094, 0.1291], ["O", "2a", 0, 0.6255, 0.6675], ["O", "4b", 0.2191, 0.8052, 0.0646]], "relaxed_in": "r²SCAN", "starting_structure": "a calculated one from the Alexandria database"}, "ground_state": {"method": "r²SCAN", "program": "dft", "energy_above_hull_meV_per_atom": 21, "magnetic_order": "none"}, "notes_on_the_results": {"notes": ["Electrons, whose edge lies at the zone-boundary point k = (0.5, 0, 0.5): 11.8 mₑ along c, 20.2 along a and 53 along b, with a harmonic mean of 19.7. Their density-of-states mass, with all bands and valleys, is 20.9 mₑ. Two bands meet at the edge, to within 5 meV.", "The remaining notes are on the crystal's structure and ground state.", "Another structure of this formula, one from our own calculations in space group Pc, lies 21 meV per atom below the crystal."], "on_the_method": {"known_error": "We have no test on bands as narrow as its electrons' and holes', whose masses depend strongly on the functional, and whose real carriers often hop as small polarons."}}, "run_times": {"this_property": ["r²SCAN single point with band energies, 2 runs (16 atoms, 48 k-points): 27 s (bands at 1 k-point) and 40 s (bands at 54 k-points) on 4 vCPUs (Intel Xeon).", "r²SCAN single point with band energies, 4 runs (16 atoms, 48 k-points): from 9 s (bands at 62 k-points) to 25 s (bands at 320 k-points) on 16 vCPUs (Intel Xeon), summing to 75 s.", "BoltzTraP2, band interpolation and Boltzmann transport (16 atoms, 10 bands, 361 irreducible k-points): 5 s on 4 vCPUs (AMD EPYC).", "Together these used 25 vCPU-minutes."]}}